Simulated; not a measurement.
{"formula": "AgGeTaO5", "space_group": "C2/c", "property": "band gap", "method": {"name": "HSE06, without phonons or spin–orbit coupling, but for the values that name the coupling", "program": "dft", "known_error": "In our tests on 25 oxides of early transition metals to which it gave 2 to 4 eV, HSE06 missed the measured gap, mostly an edge of absorption, by 0.4 eV on average, and was usually too wide."}, "notes": ["HSE06's band edges were sought on its k-mesh, at points where the ground state's bands lie at or near their edges, and where its own levels pointed to a narrower gap. So a place that symmetry doesn't fix is usually taken from those bands, and is only rough.", "The change that spin–orbit coupling makes to the gap is from HSE06 made self-consistent with it.", "Coordinates of k are in the reciprocal axes of the conventional cell."], "values": {"band_gap_eV": 3.96, "gap_type": "indirect", "valence_top_at": "near k = (0, 0.6, 0)", "conduction_bottom_at": "Γ", "least_direct_gap_eV": 4.06, "least_direct_gap_at": "Γ", "band_gap_with_spin_orbit_eV": 3.89, "least_direct_gap_with_spin_orbit_eV": 3.98}, "structure": {"cell": {"a": 6.909, "b": 9.01, "c": 7.466, "beta": 115.14}, "sites": [["Ag", "4e", 0, 0.3285, 0.25], ["Ge", "4e", 0, 0.6841, 0.25], ["Ta", "4a", 0, 0, 0], ["O", "4e", 0, 0.0629, 0.25], ["O", "8f", 0.0953, 0.2036, 0.6129], ["O", "8f", 0.199, 0.4345, 0.9091]], "relaxed_in": "r²SCAN", "starting_structure": "a calculated one from the Open Quantum Materials Database"}, "ground_state": {"method": "r²SCAN", "program": "dft", "energy_above_hull_meV_per_atom": 9, "band_gap_eV": 2.7, "band_gap_with_spin_orbit_eV": 2.62, "magnetic_order": "none"}, "run_times": {"this_property": ["HSE06 single point with band energies, 2 runs (16 atoms): 16 s (3×3×3 k-mesh, bands at 1 k-point) and 30 s (45 k-points, bands at 7 k-points) on 16 vCPUs (AMD EPYC).", "HSE06+SOC single point with band energies (16 atoms, 3×3×3 k-mesh, bands at 1 k-point): 1.9 min on 16 vCPUs (AMD EPYC).", "Together these used 43 vCPU-minutes."]}}